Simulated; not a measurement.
{"formula": "MgCd7Te8", "space_group": "F-43m", "property": "point defect", "of": {"defect": "Cd on Te's site", "site": ["Te", "16e", 0.625, 0.625, 0.625]}, "method": {"name": "DD-RSH-CAM supercell at one k-point, with the atoms held where r²SCAN+rVV10 left them after a search in PBEsol, and corrected for its size", "program": "VASP 6.6.1, with our DFT code for the band gap and the permittivities, and pydefect 0.10.1 for the correction", "known_error": "This sort of defect wasn't checked systematically, but donors' levels deeper than 0.1 eV were 0.4 eV from measured ones on average, and anion vacancies' 0.2 eV."}, "notes": ["Only the nearest neighbours are listed, so longer bonds may be left out.", "The remaining notes are on the crystal's structure and ground state.", "The gap in r²SCAN+rVV10 is typically 20 to 30% too narrow, by our tests.", "With spin–orbit coupling a gap in r²SCAN+rVV10 is usually too narrow, so it needn't be nearer the real one than the gap without."], "caution": "Some of these results are doubtful; see the notes after them.", "values": {"host_band_gap_eV": 2.19, "stable_charges": [2, 1, 0, -1], "transition_levels": [{"charges": "+2/+1", "above_valence_band_eV": 1.32, "below_conduction_band_eV": 0.87}, {"charges": "+1/0", "above_valence_band_eV": 1.44, "below_conduction_band_eV": 0.76}, {"charges": "0/-1", "above_valence_band_eV": 1.98, "below_conduction_band_eV": 0.21}]}, "structure": {"cell": {"a": 13.013}, "sites": [["Mg", "4a", 0, 0, 0], ["Cd", "4b", 0.5, 0.5, 0.5], ["Cd", "24g", 0.0007, 0.25, 0.25], ["Te", "16e", 0.1236, 0.1236, 0.1236], ["Te", "16e", 0.625, 0.625, 0.625]], "relaxed_in": "r²SCAN+rVV10", "starting_structure": "an ordered model of a disordered alloy, made by putting other elements into a structure from the Materials Project or the Crystallography Open Database and relaxing it with the learned potential PET-OMat"}, "ground_state": {"method": "r²SCAN+rVV10", "program": "our DFT code", "energy_above_hull_meV_per_atom": 1, "magnetic_order": "none"}, "notes_on_the_results": {"notes": ["Charges from +2 to −4 were calculated, in a supercell of 64 atoms whose images lie 13.0 Å apart. There, at one mean-value k-point, away from Γ, VASP relaxed 21 defect structures with PBEsol, and then, with r²SCAN+rVV10, the best at each charge that the defect held. A relaxation stops, often at its first step in the second functional, once it is predicted to gain under 4 meV more in the first or 8 meV in the second, and that gain is counted. One that runs out of steps may have up to 50 meV left. The size correction (after Kumagai and Oba) uses a static permittivity of 9.9. Of two sites it is on the one that is lowest at a charge of −4, by 0.83 eV in PBEsol. Its other charges were started only there, and on another site its levels may differ.", "VASP then ran DD-RSH-CAM on five of the defect's structures and on the perfect cell, with the atoms held. Those are the states that were stable in r²SCAN or might become so, and the hybrid hasn't tested any other charge. The valence-band top is the perfect cell's highest level, moved by r²SCAN's step from its k-point to the true top, and the gap of 2.2 eV is DD-RSH-CAM's by our DFT code. These values leave out spin–orbit coupling, which narrows the ground state's gap by 0.26 eV. DD-RSH-CAM's share of exact exchange falls from 100% at short range to 14% at long range, which is the inverse of the crystal's electronic permittivity, and is half way between at 0.4 Å.", "As the Fermi level rises through the gap, the defect's charge goes from +2 to +1, then 0, then −1. (+2/+1) lies 1.32 eV above the valence-band top and 0.87 eV below the conduction-band bottom. (+1/0) lies 1.44 eV above the valence-band top and 0.76 eV below the conduction-band bottom. (0/−1) lies 1.98 eV above the valence-band top and 0.21 eV below the conduction-band bottom.", "Counting from the valence-band top, the study from r²SCAN+rVV10's energies, in HSE06's gap of 1.8 eV, has (+2/+1) at 0.95 eV; (+1/0) at 0.98 eV; (0/−1) at 1.60 eV. That puts (+2/+1) 0.81 eV, (+1/0) 0.78 eV and (0/−1) 0.16 eV below HSE06's conduction-band bottom.", "At a charge of −1, with one unpaired electron and 53% of the atoms' spin on three Cd, it has 4 Cd at 2.68 to 2.88 Å, where Te had 4 Cd at 2.82 Å, and lies 0.4 Å off the site, and one Cd atom has moved 1.2 Å off its site. At a charge of 0, it has 4 Cd at 2.71 to 3.02 Å, where Te had 4 Cd at 2.82 Å, and lies 0.5 Å off the site, and 2 Cd atoms have moved 0.9 Å off their sites. At a charge of +1, with one unpaired electron and 45% of the atoms' spin on two Cd, it has 4 Cd at 2.83 to 3.19 Å, where Te had 4 Cd at 2.82 Å. At a charge of +2, it has 3 Cd at 3.01 to 3.07 Å, where Te had 4 Cd at 2.82 Å, and lies 1.2 Å off the site, and one Cd atom has moved 0.7 Å away from the defect's site.", "The charge +1 is stable by only 0.06 eV, which is within this method's error, so it may not be stable at all.", "The remaining notes are on the crystal's structure and ground state.", "The ground state's band edges weren't searched for again with spin–orbit coupling, so its gap with that may be too wide."]}, "run_times": {"this_property": ["Our DFT code, r²SCAN DFPT permittivity and Born charges with their ground state (16 atoms, 4×4×4 k-mesh, 4×4×4 k-mesh for the density and further k-points of its own for the field's response): 8.3 min on 4 vCPUs (Intel Xeon Platinum 8375C).", "Our DFT code, RPA@r²SCAN dielectric matrix at one q-point with its ground state (16 atoms, 1 k-point, 2,298 empty bands, 100 eV screening cutoff): 56 s on 16 vCPUs (AMD EPYC).", "Our DFT code, DD-RSH-CAM single point (16 atoms, 3×3×3 k-mesh): 72 s on 16 vCPUs (AMD EPYC).", "Our DFT code, r²SCAN single point, 2 runs (16 atoms): 9 s (16 k-points) and 15 s (4×4×4 k-mesh) on 4 vCPUs (AMD EPYC).", "Our DFT code, r²SCAN single point with band energies, 3 runs (16 atoms): from 10 s (16 k-points, bands at 2 k-points) to 31 s (16 k-points, bands at 22 k-points) on 4 vCPUs, summing to 62 s.", "Our DFT code, HSE06 single point (16 atoms, 3×3×3 k-mesh): 90 s on 16 vCPUs (AMD EPYC).", "Our DFT code, r²SCAN DFPT Γ-point phonons, permittivity and Born charges with their ground state (16 atoms, 4×4×4 k-mesh, 4×4×4 k-mesh for the density and further k-points of its own for the field's response): 2.1 min on 16 vCPUs (AMD EPYC).", "pydefect, finite-size charge corrections, 27 runs: 2 to 4 s each on 4 vCPUs, summing to 72 s.", "Its runs, timed or not, include those on the perfect crystal, and the semilocal search for the defect's structures."]}}